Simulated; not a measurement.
{"formula": "KLuS2", "space_group": "R-3m", "property": "infrared spectrum", "method": {"name": "r²SCAN, from the harmonic vibrations at Γ and the Born charges", "program": "dft", "known_error": "In our tests of r²SCAN on 200 measured infrared and Raman lines of 41 crystals, half of the frequencies were within 1.6% and nine in ten within 7%, soft ones worst, but no intensity was compared with a measurement."}, "notes": ["By symmetry, the optical modes are A1g + Eg, seen in Raman spectra alone; and 2A2u + 2Eu, seen in infrared spectra alone.", "Only a few kinds of bond are examined in naming a mode's motion, so it may also stretch others.", "The lines are at their harmonic, transverse frequencies. Stability away from Γ wasn't calculated. Intensities are areas, averaged over directions and for a mole of the formula as it's written. A relative one has the largest as 100, and is null where symmetry forbids the line. Brackets give the direction of the field that is absorbed. Only the main shares of the kinetic energy are given.", "The remaining notes are on the crystal's structure and ground state.", "The gap in r²SCAN is typically 20 to 30% too narrow, by our tests."], "values": {"infrared_active_lines": 4, "strongest_line_cm-1": 184, "its_intensity_km_per_mol": 1037, "total_intensity_km_per_mol": 1323, "highest_polar_longitudinal_frequency_cm-1": 303, "lines": [{"frequency_cm-1": 100, "symmetry": "Eu (⊥ c)", "relative_intensity": 0, "raman_active": false, "kinetic_energy": "K 77%, Lu 22%"}, {"frequency_cm-1": 167, "symmetry": "A2u (∥ c)", "relative_intensity": 8, "raman_active": false, "kinetic_energy": "K 86%"}, {"frequency_cm-1": 184, "symmetry": "Eu (⊥ c)", "relative_intensity": 100, "raman_active": false, "kinetic_energy": "S 76%, Lu 15%", "motion": "stretches Lu–S"}, {"frequency_cm-1": 220, "symmetry": "Eg", "relative_intensity": null, "raman_active": true, "kinetic_energy": "S 100%", "motion": "stretches Lu–S"}, {"frequency_cm-1": 245, "symmetry": "A2u (∥ c)", "relative_intensity": 19, "raman_active": false, "kinetic_energy": "S 73%, Lu 27%", "motion": "stretches Lu–S"}, {"frequency_cm-1": 286, "symmetry": "A1g", "relative_intensity": null, "raman_active": true, "kinetic_energy": "S 100%"}]}, "structure": {"cell": {"a": 3.952, "c": 21.904}, "sites": [["K", "3a", 0, 0, 0], ["Lu", "3b", 0, 0, 0.5], ["S", "6c", 0, 0, 0.2331]], "relaxed_in": "r²SCAN", "starting_structure": "a measured one from the Crystallography Open Database"}, "ground_state": {"method": "r²SCAN", "program": "dft", "energy_above_hull_meV_per_atom": 0, "magnetic_order": "none"}, "notes_on_the_results": {"notes": ["The Born charges, as means over directions and each element's atoms, are 1.24 for K, 3.36 for Lu and −2.30 for S. A line's dipole needn't follow from the mean Born charges, since their principal values run from 1.00 to 1.71 for K, from 1.80 to 4.14 for Lu and from −2.57 to −1.76 for S."]}, "run_times": {"this_property": ["r²SCAN DFPT Γ-point phonons, permittivity and Born charges with their ground state (4 atoms, 108 k-points, further k-points of its own for the field's response): 29 s on 4 vCPUs (AMD EPYC)."]}}